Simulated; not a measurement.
{"material": "amorphous W₇₉Si₂₁", "family": "amorphous metals", "design": {"base": "W", "second": "Si", "second_percent": 21, "third": null, "third_percent": 0, "fourth": null, "fourth_percent": 0}, "nominal_atomic_percent": {"Si": 21.0, "W": 79.0}, "method": "One cell of this glass, which learned potentials quenched from the melt and DFT then relaxed. One cell's values scatter about the glass's. So fast a quench leaves more disorder than a real glass has, and the composition may really crystallise or unmix. VASP then calculated the cells in r²SCAN at one k-point, without spin. A cell counts as relaxed if no force is over 0.15 eV/Å. For the moduli, our DFT code relaxed the atoms of this cell further, to a tolerance of 0.01 eV/Å, in r²SCAN at one k-point, at VASP's volume and with spin treated as in VASP. No atom moved by more than 0.03 Å. Our DFT code then relaxed the atoms again under each of six strains, at ±1%. A cell gives no moduli if an atom then moves by over 0.15 Å. One k-point is coarse for a metal, so a finer mesh could move the moduli either way. The moduli are Voigt's averages, an upper bound. Neighbours are counted within the mean of their solid-angle shells, and their means are over the atoms. The mean bond length averages each kind of bond's median. The formation energy is from the elements' crystals and molecules, whose runs had their own cutoff and k-meshes, with no correction.", "check_against_measurements": {"summary": "Against measurements on amorphous metals, this method's mean error, and its root-mean-square error in a change, were: density 3% high and 9% (31 cases); Young's modulus 9% low and 17% (58 cases, and 2 with no value). Over amorphous materials of all sorts, they were 1% high and 2% for 50 bond lengths, and 1% high and 13% for 53 coordination numbers. No formation energy or thermal conductivity was compared. Magnetisations were compared almost only for alloys rich in Fe, Co and Ni. The spins start parallel, so a dilute alloy can keep a moment here and really be no ferromagnet, as Co₄₅Y₅₅ did, with 0.12 T. Moduli for which DFT relaxed the atoms under strain, as here, weren't compared with measurements. In those that were, a learned potential proposed how the atoms shift, which relaxes them less fully, and so gives stiffer values. So this record's method is probably further below measured moduli, on average, than that comparison shows.", "properties": {"density": {"bar": "missed, with an error in a change of 9%, against a bar of 5.5% and 80% for predicting no change", "least_change_taken_as_resolved": "10%"}, "Young's modulus": {"bar": "unchecked", "least_change_taken_as_resolved": "22%"}}}, "atoms_in_the_cell": {"Si": 21, "W": 79}, "density_g_per_cm3": 16.194, "youngs_modulus_gpa": 221.231, "mean_coordination": 12.48, "mean_bond_length_angstrom": 2.831, "formation_energy_ev_per_atom": 0.2, "bulk_modulus_gpa": 268.687, "shear_modulus_gpa": 81.17, "failures": [], "structure_from_the_learned_potential": {"cubic_cell_side_angstrom": 11.586, "positions_angstrom": {"Si": [[8.182, 7.268, 8.118], [3.426, 2.465, 8.232], [2.725, 4.235, 4.245], [7.292, 6.47, 10.852], [7.643, 0.632, 7.703], [10.2, 8.843, 2.216], [6.187, 3.238, 0.571], [5.241, 9.339, 9.583], [7.447, 9.739, 1.376], [6.846, 4.003, 4.216], [3.435, 8.625, 1.748], [9.978, 1.389, 4.059], [4.266, 4.972, 0.506], [10.363, 4.218, 9.531], [0.478, 7.823, 10.395], [2.34, 4.429, 10.322], [3.895, 7.185, 6.801], [2.23, 11.126, 0.304], [11.345, 0.929, 8.523], [5.022, 4.906, 7.745], [1.03, 1.66, 1.212]], "W": [[6.307, 7.822, 5.987], [5.73, 4.656, 10.207], [8.823, 11.58, 0.241], [1.273, 8.059, 3.154], [8.221, 11.574, 3.082], [5.115, 0.424, 7.51], [7.277, 9.709, 7.887], [2.063, 0.287, 7.565], [7.606, 8.948, 10.47], [10.057, 9.272, 11.34], [9.123, 8.555, 6.153], [5.031, 5.72, 4.809], [10.649, 1.848, 10.691], [0.341, 4.705, 5.758], [3.755, 11.484, 5.224], [0.022, 4.236, 0.221], [2.866, 8.838, 10.715], [11.082, 1.994, 6.224], [10.06, 2.207, 1.625], [9.782, 6.582, 10.239], [3.552, 11.282, 9.695], [0.812, 5.394, 2.888], [5.098, 10.074, 0.356], [9.538, 4.803, 2.523], [2.682, 4.896, 6.941], [0.618, 5.958, 8.638], [10.999, 6.721, 1.06], [5.397, 10.479, 2.949], [5.859, 7.109, 8.653], [3.354, 6.552, 9.276], [4.037, 8.619, 4.439], [1.937, 9.558, 5.631], [2.183, 6.617, 5.004], [4.79, 3.085, 5.774], [6.503, 11.58, 9.955], [11.128, 11.323, 1.8], [8.379, 7.3, 1.429], [7.701, 2.567, 2.422], [9.48, 4.001, 4.988], [7.725, 1.99, 5.551], [5.889, 7.9, 2.721], [6.34, 0.764, 1.027], [1.934, 1.841, 10.39], [9.172, 11.228, 5.914], [10.307, 8.594, 8.632], [6.263, 2.729, 8.123], [5.058, 7.323, 0.038], [1.717, 8.749, 8.289], [2.102, 6.525, 0.466], [8.683, 4.458, 0.133], [6.549, 5.367, 1.962], [9.977, 5.865, 7.122], [2.384, 3.726, 1.474], [7.994, 4.862, 8.976], [9.334, 11.214, 9.26], [0.849, 0.352, 4.711], [7.273, 4.799, 6.503], [8.117, 9.039, 3.774], [0.903, 9.168, 0.911], [3.626, 6.215, 2.631], [10.465, 6.932, 4.101], [4.273, 9.569, 7.259], [0.175, 7.729, 6.275], [7.87, 6.381, 4.31], [6.51, 10.575, 5.449], [2.153, 2.404, 5.961], [4.856, 2.032, 10.336], [2.314, 10.682, 2.92], [2.957, 1.776, 3.5], [4.785, 3.581, 2.752], [9.262, 2.563, 7.998], [10.914, 9.892, 4.269], [0.788, 3.213, 8.384], [11.36, 10.461, 7.073], [0.569, 10.588, 9.989], [0.372, 2.9, 3.452], [3.815, 1.213, 1.112], [7.908, 2.271, 10.429], [5.718, 1.32, 3.983]]}}, "structure_relaxed_by_dft": {"cubic_cell_side_angstrom": 11.572, "positions_angstrom": {"Si": [[8.019, 7.385, 8.242], [3.268, 2.364, 8.592], [2.935, 4.188, 4.305], [7.12, 6.341, 10.855], [7.429, 0.746, 7.752], [10.298, 8.804, 2.257], [6.536, 3.492, 0.363], [5.18, 9.649, 9.619], [7.462, 9.823, 1.348], [6.962, 3.852, 3.923], [3.445, 8.46, 1.814], [10.14, 1.234, 3.995], [4.307, 4.877, 0.504], [10.204, 4.374, 9.225], [0.411, 7.782, 10.307], [2.405, 4.38, 10.26], [3.987, 7.096, 6.762], [2.096, 11.036, 0.298], [11.337, 0.952, 8.652], [5.537, 5.252, 7.258], [1.425, 1.22, 1.926]], "W": [[6.363, 7.764, 6.094], [4.966, 4.893, 9.657], [8.908, 0.162, 0.333], [1.281, 7.87, 3.182], [8.272, 11.494, 3.103], [4.929, 0.373, 7.662], [7.11, 9.816, 7.936], [2.002, 0.203, 7.599], [7.49, 8.913, 10.502], [9.962, 9.313, 11.386], [9.01, 8.49, 6.159], [5.14, 5.614, 4.752], [10.364, 2.036, 10.61], [0.514, 4.637, 5.912], [3.81, 11.35, 5.294], [0.05, 4.428, 11.448], [2.926, 8.871, 10.641], [11.173, 1.871, 6.3], [10.818, 2.55, 1.587], [9.647, 6.661, 10.135], [3.479, 11.516, 9.862], [0.797, 5.212, 2.864], [5.024, 10.021, 0.484], [9.465, 4.885, 2.411], [3.057, 4.699, 7.206], [0.483, 6.059, 8.328], [11.0, 6.731, 1.002], [5.471, 10.44, 2.999], [5.647, 7.322, 8.811], [2.948, 6.766, 9.169], [3.991, 8.489, 4.531], [1.866, 9.527, 5.609], [2.152, 6.514, 5.194], [4.993, 2.973, 5.658], [6.4, 0.156, 10.13], [11.087, 11.255, 1.802], [8.36, 7.347, 1.36], [8.143, 2.609, 2.165], [9.799, 3.906, 4.795], [7.923, 1.883, 5.412], [5.902, 7.846, 2.8], [6.406, 0.949, 1.068], [1.608, 1.838, 10.695], [8.957, 11.121, 6.082], [10.108, 8.783, 8.644], [6.058, 2.76, 8.171], [4.988, 7.258, 0.114], [1.492, 8.871, 8.215], [2.136, 6.458, 0.4], [8.832, 4.514, 11.508], [6.578, 5.442, 1.873], [9.699, 5.948, 6.86], [2.304, 3.545, 1.396], [7.68, 4.933, 8.798], [9.195, 11.319, 9.235], [1.023, 0.303, 4.698], [7.541, 4.398, 6.236], [8.139, 8.977, 3.723], [0.95, 9.024, 0.914], [3.607, 6.059, 2.636], [10.438, 6.883, 4.046], [4.062, 9.472, 7.41], [0.042, 7.765, 6.185], [7.915, 6.271, 4.31], [6.398, 10.391, 5.437], [2.351, 2.349, 6.122], [4.465, 2.589, 10.896], [2.377, 10.515, 2.867], [3.214, 1.716, 3.64], [4.952, 3.37, 2.434], [9.205, 2.546, 7.84], [10.765, 10.001, 4.314], [0.745, 3.223, 8.415], [11.241, 10.595, 7.039], [0.44, 10.536, 10.071], [0.68, 2.792, 3.831], [3.832, 0.888, 1.196], [7.799, 2.352, 10.161], [5.921, 1.287, 3.803]]}}, "run_times": ["tight r²SCAN relaxation in our DFT code, 6 runs (100 atoms): 27 to 47 s each on 16 vCPUs (AMD EPYC, Intel Xeon).", "r²SCAN relaxations in our DFT code at a strain of each sign, 27 runs (100 atoms): 40 to 191 s each on 16 vCPUs (AMD EPYC, Intel Xeon)."]}